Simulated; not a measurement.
{"formula": "Hf2MoCo", "space_group": "P4/mmm", "property": "optical response and colour of a metal", "method": {"name": "r²SCAN", "program": "dft", "known_error": "In our tests on 21 metals, its reflectance near 633 nm missed the measured one by 4 percentage points in the median, but by 19 to 28 in copper, TiN and AuAl₂, and in an earlier test by 38 in VN."}, "notes": ["The spectrum is that of independent particles, without local fields or spin–orbit coupling. The free electrons' damping isn't calculated, but taken as 0.1 eV. The transitions between bands are smeared by 0.1 eV, and their lifetimes, which would smooth peaks and dips, are left out.", "A reflectance is a flat surface's at normal incidence, and the colour is that of its mirror reflection in daylight. They and ε are means over polarisations. The film is free-standing and has that mean ε, and the sunlight is AM1.5G. The sphere is far smaller than the wavelength, and a value for a range is a mean over photon energy. The dip is the lowest clear local minimum from 390 to 750 nm, and its place is only rough.", "These are the figures of the magnetic order that is given, and can change much with that order. The plasma energy and colour can be far off if the moments are false.", "The lowest plasmon is taken as the first energy at which ε₁ rises through zero with an ε₂ under 2, or under 5 if that zero is sharp. The strongest peak of energy loss can lie far higher. Over 8 eV ε₁ often grazes zero, so the plasmon can be many eV wide, and another zero could have counted. Its energy hasn't been tested against measurement.", "The remaining notes are on the crystal's structure and ground state.", "r²SCAN puts the magnetic metals Cr, Fe and Co too low in energy beside many of their compounds, so one that has been made can seem unstable, most of all where that element is among its competing phases.", "r²SCAN can give a metal moments that are too large, or that the real one lacks, and can choose the wrong order."], "structure": {"cell": {"a": 3.245, "c": 6.473}, "sites": [["Hf", "2g", 0, 0, 0.2558], ["Mo", "1c", 0.5, 0.5, 0], ["Co", "1d", 0.5, 0.5, 0.5]], "relaxed_in": "r²SCAN", "starting_structure": "a calculated one from the Alexandria database"}, "values": {"unscreened_plasma_energy_of_free_electrons_eV": 4.67, "least_unscreened_plasma_energy_over_polarisations_eV": 3.4, "polarisation_of_plasmon_and_onset": "across c", "lowest_plasmon_eV": 12.97, "interband_onset_eV": null, "reflectance_percent": {"450 nm": 48, "550 nm": 51, "633 nm": 50, "650 nm": 50}, "permittivity_at_633_nm": {"ε1": 2.2, "ε2": 19}, "dip_in_reflectance": {"wavelength_nm": 430, "reflectance_percent": 47}, "interband_ε2": {"0.5 eV": 63, "0.75 eV": 57, "1 eV": 41, "1.25 eV": 30, "1.5 eV": 24, "2 eV": 19, "3 eV": 18, "5 eV": 13}, "colour_CIELAB": {"L*": 76, "a*": -1, "b*": 3, "C*": 3}, "sunlight_absorbed_by_an_opaque_piece_percent": 41, "daylight_through_a_10_nm_film_percent": 25, "width_of_hyperbolic_range_eV": 0.0, "absorption_of_a_small_sphere_in_water_um2_per_um3": {"400 to 700 nm": 13, "700 to 1350 nm": 5.3}, "mean_interband_ε2_from_800_to_2500_nm": 42}, "ground_state": {"method": "r²SCAN", "program": "dft", "energy_above_hull_meV_per_atom": 89, "magnetic_order": "antiferromagnetic"}, "notes_on_the_results": {"notes": ["The free electrons' plasma energy is 4.67 eV (5.2 across c and 3.4 along c). The plasmon is given for light polarised across c, where the crystal conducts best. That polarisation's ε₁ first rises through zero at 1.89 eV, but with an ε₂ of 20 that is too damped to count as a plasmon. The lowest zero that is sharp, or has little loss, is the plasmon at 12.97 eV.", "For light polarised across c, the ε₂ of the transitions between bands is already over 1 at 0.3 eV, the lowest energy that is looked at, so no onset is given. A clear window, in which it stays under 1 just above the plasmon, is looked for only where the plasmon lies under 5 eV.", "At 633 nm, depending on the polarisation, it reflects 53% across c and 45% along c, a contrast of 9 points by the unrounded values.", "The absorption of a small sphere of it in water has no strong, clear peak between 0.5 and 5 eV, but rises to 40 μm² per μm³ by 5 eV. The sphere's plasmon needs ε₁ near −3.5 and a small ε₂.", "From 2.07 eV to 2.41 eV, ε₁ is negative for one polarisation and positive for another, and that is the widest of several such stretches. But to count as hyperbolic it has to be larger in size than ε₂ in both, and no such range is 0.05 eV wide. Within that stretch it comes nearest at 2.24 eV, where ε is −1.5 + 19i across c and 9.8 + 15i along c."]}, "run_times": {"this_property": ["r²SCAN single point with independent-particle optics (8 atoms, 1,536 k-points, 768-point k-mesh for the optics, 166 bands, k·p interpolation between the k-points, spin-polarised): 3.6 min on 16 vCPUs (Intel Xeon)."]}}